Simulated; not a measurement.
{"formula": "ZnMn3(P2O7)2", "space_group": "P2_1/c", "property": "band gap and magnetic moments under pressure", "method": {"name": "r²SCAN+U (U = 1.7 eV on Mn), from cells of slightly less and more volume with the shape and atoms relaxed, at 0 K", "program": "dft", "known_error": "In our tests of r²SCAN on nine mostly stiff crystals without moments, the gap's dE/d ln V was on average 1.0 eV from the measured one and its dE/dP 7 meV per GPa, though a soft crystal's error per GPa can be many times that, and those tests say nothing of a magnet's slopes."}, "notes": ["The remaining notes are on the crystal's structure and ground state.", "In our tests on oxides of divalent Mn or Ni, the gap in r²SCAN with a U was mostly too narrow, by up to 1.8 eV.", "r²SCAN+U can choose the wrong magnetic order, or give one to a crystal that really has none."], "caution": "Some of these results are doubtful; see the notes after them.", "structure": {"cell": {"a": 7.498, "b": 7.337, "c": 9.896, "beta": 114.27}, "sites": [["Zn", "2a", 0, 0, 0], ["Mn", "2b", 0.5, 0, 0], ["Mn", "4e", 0.3099, 0.1196, 0.4748], ["P", "4e", 0.0925, 0.1036, 0.6946], ["P", "4e", 0.3521, 0.706, 0.1808], ["O", "4e", 0.114, 0.5666, 0.8272], ["O", "4e", 0.1245, 0.2518, 0.5988], ["O", "4e", 0.1607, 0.5836, 0.1453], ["O", "4e", 0.2259, 0.1272, 0.8602], ["O", "4e", 0.277, 0.6156, 0.5978], ["O", "4e", 0.4706, 0.601, 0.1132], ["O", "4e", 0.4572, 0.7172, 0.3483]], "relaxed_in": "r²SCAN+U (U = 1.7 eV on Mn)", "starting_structure": "a calculated one from the Materials Project"}, "values": {"gap_slope_with_pressure_meV_per_GPa": -4.8, "gap_slope_with_log_volume_eV": 0.39, "least_direct_gap_slope_with_log_volume_eV": 0.51, "log_moment_slope_with_log_volume": 0.04, "hydrostatic_bulk_modulus_GPa": 81.6}, "ground_state": {"method": "r²SCAN+U", "program": "dft", "energy_above_hull_meV_per_atom": 60, "band_gap_eV": 3.38, "magnetic_order": "ferrimagnetic", "kind_of_order_is_decided_in_this_method": false}, "notes_on_the_results": {"notes": ["With 2% less and more volume (steps of 0.02 in ln V), and the shape and atoms relaxed, in the same magnetic order, the pressure changes by +1.73 and −1.54 GPa, which is a bulk modulus of 81.6 GPa. Each 1% of volume changes a by 0.74%, b by 0.17% and c by 0.29%, and the angles too.", "The r²SCAN+U gap changes by −9 meV when squeezed and by +7 meV when stretched, so dE/d ln V is 0.39 eV and dE/dP is −4.8 meV per GPa.", "The least direct gap changes by −10 meV when squeezed and by +10 meV when stretched, so its dE/d ln V is 0.51 eV and its dE/dP is −6.2 meV per GPa.", "The integral of the spin density's size, which is 0.67 μB per atom, changes by −0.07% when squeezed and by +0.07% when stretched, so d ln m/d ln V is 0.04. The net moment doesn't change.", "A slope of under 1 eV in the volume is within the method's error, so even its sign is unsure.", "The remaining notes are on the crystal's structure and ground state.", "The magnetic order is undecided, since the lowest states are too close to rank with confidence."]}, "run_times": {"this_property": ["r²SCAN+U relaxation in a fixed cell, 7 runs (44 atoms, 80 k-points, spin-polarised): from 1.7 min (4 steps) to 4.9 min (6 steps) on 16 vCPUs (Intel Xeon), summing to 24 min.", "r²SCAN+U single point with band energies, 3 runs (44 atoms, 80 k-points, spin-polarised): from 78 s to 93 s (both of those: bands at 42 k-points) on 16 vCPUs (Intel Xeon), summing to 4.3 min.", "Together these used 7.6 vCPU-hours."]}}